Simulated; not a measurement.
{"formula": "MoZn2Al", "space_group": "P4/mmm", "property": "electric field gradients and quadrupole couplings", "method": {"name": "r²SCAN", "program": "dft", "known_error": "In our tests on 74 crystals, none a known magnet or with a U, 83 quadrupole couplings lay typically 10% from the measured ones, but small ones can be far off, and in four salts with nearly degenerate d orbitals Fe's Mössbauer splittings were mostly 1.6 to 3 times too large."}, "notes": ["The gradients are for atoms at rest. Vzz is the tensor's principal value of largest size. A coupling is the size of eQVzz/h, for the isotope's tabulated quadrupole moment Q (Stone, IAEA, INDC(NDS)-0833, 2021).", "The gradients are those of the magnetic state, whose order, uneven filling of the orbitals or slight distortion can give a site a gradient or an asymmetry that the structure's symmetry forbids. Where it makes a site's atoms differ, the largest is given. An NQR line leaves out the hyperfine field of that order, which would split it."], "caution": "Some of these results are doubtful; see the notes after them.", "values": {"sites": {"Mo": {"Vzz_1e21_V_per_m2": -2.98, "asymmetry": 0.0, "isotope": "95Mo", "quadrupole_coupling_size_MHz": 1.58, "highest_NQR_line_MHz": 0.475}, "Zn": {"Vzz_1e21_V_per_m2": 5.36, "asymmetry": 0.03, "isotope": "67Zn", "quadrupole_coupling_size_MHz": 15.8, "highest_NQR_line_MHz": 4.74}, "Al": {"Vzz_1e21_V_per_m2": 2.79, "asymmetry": 0.0, "Vzz_axis": "along c", "isotope": "27Al", "quadrupole_coupling_size_MHz": 9.91, "highest_NQR_line_MHz": 2.97}}}, "structure": {"cell": {"a": 3.764, "c": 4.023}, "sites": [["Mo", "1a", 0, 0, 0], ["Zn", "2e", 0, 0.5, 0.5], ["Al", "1c", 0.5, 0.5, 0]], "relaxed_in": "r²SCAN", "starting_structure": "a calculated one from the Alexandria database"}, "ground_state": {"method": "r²SCAN", "program": "dft", "energy_above_hull_meV_per_atom": 75, "magnetic_order": "ferromagnetic", "kind_of_order_is_decided_in_this_method": false}, "notes_on_the_results": {"notes": ["By Löwdin's projections, Al's p orbital along the axis of Vzz holds 0.95 electrons, and the two across it 0.91 each on average. These counts move charge from anions to cations, so they compare only between sites with like neighbours, and to about 0.03 electron. In our tests an imbalance of under 0.2 electron followed the gradient poorly.", "At Mo and Zn, a coarser mesh of k-points may change the gradient by up to a quarter, or by 0.04 × 10²¹ V/m² where it is small.", "The remaining notes are on the crystal's structure and ground state.", "The magnetic order is undecided, since the lowest states are too close to rank with confidence. DFT often gives a metal weak moments that the real one lacks, so this one's may not be real."]}, "run_times": {"this_property": ["r²SCAN single point with electric field gradients, 2 runs (4 atoms, spin-polarised): 26 s (6,760 k-points) and 58 s (17,100 k-points) on 16 vCPUs (AMD EPYC).", "r²SCAN single point (4 atoms, 3,920 k-points, spin-polarised): 74 s on 4 vCPUs (AMD EPYC).", "Together these used 27 vCPU-minutes."]}}